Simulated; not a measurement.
{"formula": "CsNaPaS3", "space_group": "P2_1/m", "property": "band gap", "method": {"name": "HSE06, without phonons or spin–orbit coupling", "program": "dft", "known_error": "We have no test on such magnets, and in our tests on four magnetic dioxides of actinides HSE06 missed the measured gap by 0.3 eV on average."}, "notes": ["The least direct gap is taken within one spin.", "HSE06's band edges were sought on its k-mesh, at points where the ground state's bands lie at or near their edges, and where its own levels pointed to a narrower gap. So a place that symmetry doesn't fix is usually taken from those bands, and is only rough.", "Spin–orbit coupling, which is left out, splits a partly filled f shell, and may change this gap markedly.", "Coordinates of k are in the reciprocal axes of the conventional cell.", "The remaining notes are on the crystal's structure and ground state.", "Few compounds of Pa have been made, so a missing competing phase is likelier than usual.", "A partly filled 5f shell has several states in r²SCAN, and a calculation can end in one that is up to 0.1 eV per atom above the lowest, with another gap and another ranking of the magnetic orders.", "r²SCAN puts the filled 5f levels of protactinium too high and the empty ones too low, so the real gap may be much wider than r²SCAN's.", "r²SCAN+rVV10 can choose the wrong magnetic order, or give one to a crystal that really has none."], "caution": "The crystal's structure or ground state is in some doubt; see the notes after the results.", "values": {"band_gap_eV": 2.1, "gap_type": "indirect", "valence_top_at": "near k = (0.5, 0.39, −0.18)", "conduction_bottom_at": "Γ", "least_direct_gap_eV": 2.19, "least_direct_gap_at": "Γ", "band_gap_with_spin_orbit_eV": null}, "structure": {"cell": {"a": 8.482, "b": 4.201, "c": 10.803, "beta": 104.59}, "sites": [["Cs", "2e", 0.1139, 0.25, 0.168], ["Na", "2e", 0.8283, 0.25, 0.4593], ["Pa", "2e", 0.3852, 0.25, 0.8274], ["S", "2e", 0.0864, 0.25, 0.6774], ["S", "2e", 0.5192, 0.25, 0.2961], ["S", "2e", 0.6857, 0.25, 0.0174]], "relaxed_in": "r²SCAN+rVV10", "starting_structure": "a calculated one from the Alexandria database"}, "ground_state": {"method": "r²SCAN+rVV10", "program": "dft", "energy_above_hull_meV_per_atom": 70, "band_gap_eV": 0.56, "band_gap_with_spin_orbit_eV": 0.43, "magnetic_order": "ferromagnetic", "kind_of_order_is_decided_in_this_method": false}, "notes_on_the_results": {"notes": ["Both edges belong to the majority spin.", "HSE06 with spin–orbit coupling isn't set up here for magnets. The change that the coupling makes in r²SCAN+rVV10 would leave a gap of 1.97 eV, but what it does to this partly filled shell there needn't hold in HSE06.", "The remaining notes are on the crystal's structure and ground state.", "The ground state's moments on protactinium are the spins alone, without the orbital moments that spin–orbit coupling brings. The real moments on protactinium, and their order, may be quite different, or they may vanish.", "The magnetic order is undecided, since the lowest states are too close to rank with confidence."]}, "run_times": {"this_property": ["HSE06 single point with band energies, 2 runs (12 atoms, 30 k-points, bands at 10 k-points, spin-polarised): 7.3 to 14 min each on 16 vCPUs (Intel Xeon).", "PBEsol+U single point, 2 runs (12 atoms, 8 k-points, spin-polarised): 21 s to 3.8 min each on 4 vCPUs (Intel Xeon).", "PBEsol+U search for the lowest filling of the orbitals (12 atoms, 8 k-points, spin-polarised, light settings): 3.1 min on 4 vCPUs (Intel Xeon).", "Together these used 6.3 vCPU-hours."]}}